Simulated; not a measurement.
{"formula": "AgAl3As2Te2", "space_group": "P-4m2", "property": "point defect", "of": {"defect": "As vacancy"}, "method": {"name": "DD-RSH-CAM supercell at one k-point, with the atoms held where r²SCAN+rVV10 left them after a search in PBEsol, and corrected for its size", "program": "VASP 6.6.1, with our DFT code for the band gap and the permittivities, and pydefect 0.10.1 for the correction", "known_error": "Seven anion vacancies' levels were 0.2 eV from measured ones on average."}, "notes": ["Charges from +3 to −1 were calculated, in a supercell of 64 atoms whose images lie 11.7 Å apart. There, at one mean-value k-point, away from Γ, VASP relaxed 13 defect structures with PBEsol, and then, with r²SCAN+rVV10, the best at each charge that the defect held. A relaxation stops, often at its first step in the second functional, once it is predicted to gain under 4 meV more in the first or 8 meV in the second, and that gain is counted. One that runs out of steps may have up to 50 meV left. The size correction (after Kumagai and Oba) uses a static permittivity of 9.8.", "Only the nearest neighbours are listed, so longer bonds may be left out.", "The remaining notes are on the crystal's structure and ground state.", "r²SCAN+rVV10 puts Cu's and Ag's filled d levels too high, so such a compound's gap is typically 0.6 to 1.1 eV too narrow, and can close."], "caution": "Some of these results are doubtful; see the notes after them.", "values": {"host_band_gap_eV": 1.73, "stable_charges": [1, -1], "further_charges_may_be_stable": true, "transition_levels": [{"charges": "+1/-1", "above_valence_band_eV": 0.46, "below_conduction_band_eV": 1.26}]}, "structure": {"cell": {"a": 4.123, "c": 12.369}, "sites": [["Ag", "1a", 0, 0, 0], ["Al", "1d", 0, 0, 0.5], ["Al", "2f", 0.5, 0.5, 0.2775], ["As", "2g", 0, 0.5, 0.3886], ["Te", "2g", 0, 0.5, 0.8522]], "relaxed_in": "r²SCAN+rVV10", "starting_structure": "a calculated one, made by putting other elements into a structure from the Materials Project or the Crystallography Open Database and relaxing it with the learned potential PET-OMat"}, "ground_state": {"method": "r²SCAN+rVV10", "program": "our DFT code", "energy_above_hull_meV_per_atom": 32, "magnetic_order": "none"}, "notes_on_the_results": {"notes": ["VASP then ran DD-RSH-CAM on three of the defect's structures and on the perfect cell, with the atoms held. Those are the states that were stable in r²SCAN or might become so, and the hybrid hasn't tested any other charge. The valence-band top is the perfect cell's highest level, moved by r²SCAN's step from its k-point to the true top, and the gap of 1.7 eV is DD-RSH-CAM's by our DFT code. These values leave out spin–orbit coupling, which narrows the ground state's gap by 0.03 eV. DD-RSH-CAM's share of exact exchange falls from 100% at short range to 12% at long range, which is the inverse of the crystal's electronic permittivity, and is half way between at 0.4 Å.", "As the Fermi level rises through the gap, the defect's charge goes from +1 to −1. (+1/−1) lies 0.46 eV above the valence-band top and 1.26 eV below the conduction-band bottom. It takes more than one electron at once (negative U), and there the charge 0 lies 0.37 eV higher by a hydrogen-like estimate.", "Counting from the valence-band top, the study from r²SCAN+rVV10's energies, in HSE06's gap of 1.5 eV, has (+1/−1) at 0.43 eV. That puts (+1/−1) 1.11 eV below HSE06's conduction-band bottom.", "At a charge of +1, one Al atom nearby moves 1.5 Å away from the site, and then has 1 As at 2.46 Å, 2 Te at 2.60 Å and 2 Ag at 2.85 to 2.95 Å. At a charge of −1, its 4 nearest Al (at first 2.48 Å away) move about 0.35 Å inwards.", "The study in r²SCAN has these doubts, which the hybrid hasn't tested. With the Fermi level at the valence-band top, Te on As's site and a distant vacancy of Te together cost 1.7 eV less, so there this vacancy may turn into such a pair."]}, "run_times": {"this_property": ["Our DFT code, r²SCAN DFPT permittivity and Born charges with their ground state (8 atoms, 128 k-points, 432-point k-mesh for the density and further k-points of its own for the field's response): 34 s on 16 vCPUs (AMD EPYC).", "Our DFT code, RPA@r²SCAN dielectric matrix at one q-point with its ground state (8 atoms, 4 k-points, 877 empty bands, 150 eV screening cutoff): 12 s on 16 vCPUs (AMD EPYC).", "Our DFT code, DD-RSH-CAM single point (8 atoms, 147 k-points): 93 s on 16 vCPUs (AMD EPYC).", "Our DFT code, DD-RSH-CAM's screened stand-in single point with band energies (8 atoms, 147 k-points, bands at 3 k-points): 1.9 min on 16 vCPUs (AMD EPYC).", "Our DFT code, r²SCAN single point, 2 runs (8 atoms): 10 s (50 k-points) and 10 s (243 k-points) on 4 vCPUs.", "Our DFT code, r²SCAN single point with band energies, 2 runs (8 atoms, 50 k-points): 9 s (bands at 10 k-points) and 12 s (bands at 42 k-points) on 4 vCPUs (AMD EPYC).", "Our DFT code, HSE06 single point with band energies (8 atoms, 147 k-points, bands at 3 k-points): 1.8 min on 16 vCPUs (AMD EPYC).", "Our DFT code, r²SCAN single point with band energies (8 atoms, 147 k-points, bands at 4 k-points): 8 s on 4 vCPUs (AMD EPYC).", "Our DFT code, r²SCAN DFPT Γ-point phonons, permittivity and Born charges with their ground state (8 atoms, 128 k-points, 432-point k-mesh for the density and further k-points of its own for the field's response): 54 s on 16 vCPUs (AMD EPYC).", "pydefect, finite-size charge corrections, 17 runs: 2 to 3 s each on 4 vCPUs, summing to 39 s.", "Its runs, timed or not, include those on the perfect crystal, and the semilocal search for the defect's structures."]}}